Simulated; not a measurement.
{"formula": "VMn6Ge", "space_group": "P4/mmm", "property": "orbital make-up of the electronic states", "method": {"name": "r²SCAN, with Löwdin's projections of the states", "program": "our DFT code", "known_error": "In our tests on 61 crystals, our DFT code and VASP agreed within 0.05 eV on a centre and 1 point on a share nine times in ten, but another choice of orbitals often changes a share by 10 to 60% of itself, and typically moves a centre by 0.1 eV, or by 0.3 for an early metal's d and 0.7 for a metal's p."}, "notes": ["Our DFT code projects the states on free atoms' orbitals, made orthogonal by Löwdin's method, and our own script averages over energy, so counts and shares are approximate.", "A shell's centre is the mean energy of the middle 80% of its filled states, over all its element's atoms, and its marks are the means around their 10% and 90% points. Its count includes its share of the bonds, so a formally empty shell has one too.", "Energies are from the Fermi level, and states are counted down to −12 eV, or −17 for V 3d, Ge 4s and Ge 4p. A shell may have gaps between its marks, so its centre is a mean and needn't be a level. Weight in a distant band can pull a mark far out, and the centre too.", "Densities of states are of both spins, and are converged to about 5%, except beside narrow peaks and in dips. Those at the Fermi level are averaged over about 0.1 eV, so beside a steep edge they take in its tail.", "The rest of the states lies in shells that aren't named, such as most elements' outer s, or in no orbital, as between the atoms. Most metals' empty p shells aren't projected on, so their neighbours' counts and shares take in part of that weight.", "The remaining notes are on the crystal's structure and ground state.", "r²SCAN can give a metal moments that are too large, or that the real one lacks, and can choose the wrong order.", "r²SCAN's large moments on Mn made several metals' volumes over 5% too large in our tests."], "structure": {"cell": {"a": 4.289, "c": 6.269}, "sites": [["V", "1a", 0, 0, 0], ["Mn", "1b", 0, 0, 0.5], ["Mn", "1c", 0.5, 0.5, 0], ["Mn", "4i", 0, 0.5, 0.2425], ["Ge", "1d", 0.5, 0.5, 0.5]], "relaxed_in": "r²SCAN", "starting_structure": "a calculated one from the Open Quantum Materials Database"}, "values": {"filled_shells": {"V 3d": {"electrons_per_atom": 4.0, "centre_eV": -2.05, "lower_mark_eV": -4.1, "upper_mark_eV": -1.0}, "Mn 3d": {"electrons_per_atom": 5.6, "centre_eV": -3.36, "lower_mark_eV": -4.6, "upper_mark_eV": -1.3}, "Ge 4s": {"electrons_per_atom": 1.6, "centre_eV": -9.45, "lower_mark_eV": -10.7, "upper_mark_eV": -3.6}, "Ge 4p": {"electrons_per_atom": 3.7, "centre_eV": -3.9, "lower_mark_eV": -6.3, "upper_mark_eV": -1.1}}, "states_at_the_fermi_level_per_eV_per_atom": 0.72, "mean_states_per_eV_per_atom_in_ranges_from_the_fermi_level": {"−1.5 to 0 eV": 0.57, "−0.3 to 0 eV": 0.67, "0 to 0.3 eV": 0.77, "0 to 1.5 eV": 1.15}, "shares_at_the_fermi_level_percent": {"Mn 3d": 70, "V 3d": 8, "Ge 4p": 3, "Ge 4s": 1, "the rest": 18}, "states_at_the_fermi_level_per_eV_per_atom_of_its_element": {"V 3d": 0.47, "Mn 3d": 0.67, "Ge 4s": 0.032, "Ge 4p": 0.17}}, "ground_state": {"method": "r²SCAN", "program": "our DFT code", "energy_above_hull_meV_per_atom": 36, "magnetic_order": "ferrimagnetic"}, "notes_on_the_results": {"notes": ["Within 1.5 eV of the Fermi level the density of states, per eV and atom and averaged over about 0.1 eV, is highest (1.87) at +1.45 eV. Within 1.5 eV of the Fermi level it is lowest (0.38) at −0.60 eV."]}, "run_times": {"this_property": ["Our DFT code, r²SCAN single point with density of states (8 atoms, 384 k-points, 2,475-point k-mesh for the density of states, spin-polarised): 31 s on 16 vCPUs (AMD EPYC)."]}}